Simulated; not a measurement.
{"formula": "Zr0.857Mo0.143S2", "space_group": "P-3m1", "property": "random alloy", "of": {"alloy": "Zr1-xMoxS2", "x": 0.143}, "method": {"name": "r²SCAN+rVV10 on a special quasirandom cell of 63 atoms, at 0 K and without the entropy of mixing; the gap is HSE06's without spin–orbit coupling, from that cell's highest filled level to its lowest empty one", "program": "The DFT code, and icet 4.0 for the arrangement", "known_error": "In our one test on a magnet of a 4d or 5d metal HSE06's gap was about 2 eV wider than the measured one, and in 44 magnetic insulators of 3d metals it missed by 0.7 eV on average."}, "notes": ["The gap is that of one small arrangement, whose outermost levels may lie on a few atoms, so it can differ in a larger cell.", "In our tests two codes' mixing energies differed by up to 1.3 meV per atom, which here would be 0.03 eV in the interaction parameter.", "Without a U, r²SCAN's gap in a compound with moments on an open d shell can be several times too narrow, or missing.", "HSE06 can hold up the moments of an open d shell, and open a false gap in a compound that is really a metal, or make a real gap far too wide.", "The cell holds only 3 Mo atoms, so it is a rough stand-in for a random alloy.", "The distances are means over each shared site's 6 nearest atoms.", "The formation energy is relative to bcc Mo, ω-Zr (lower in r²SCAN+rVV10 than its usual form) and orthorhombic S₈."], "caution": "Some of these results are doubtful; see the notes after them.", "values": {"band_gap_eV": 0.61, "mixing_energy_meV_per_atom": 28.4, "interaction_parameter_eV_per_shared_site": 0.696, "formation_energy_eV_per_atom": -1.611, "net_spin_moment_μB_per_atom": 0.06, "mean_sizes_of_spin_moments_in_atomic_spheres_μB": {"Mo": 0.81}, "density_g_per_cm3": 3.88, "volume_Å3_per_atom": 22.26, "volume_above_vegards_law_percent": 0.7, "mean_nearest_neighbour_distances_Å": {"Zr–S": 2.56, "Mo–S": 2.48}}, "structure": {"cell": {"a": 3.627, "c": 5.862}, "sites": [[{"Zr": 0.857, "Mo": 0.143}, "1a", 0, 0, 0], ["S", "2d", "1/3", "2/3", 0.2477]], "relaxed_in": "r²SCAN+rVV10", "starting_structure": "one between the relaxed ZrS2 and MoS2, both begun in the structure of ZrS2, which is a calculated one from the Materials Project"}, "ground_state": {"method": "r²SCAN+rVV10", "program": "dft", "energy_above_hull_meV_per_atom": 70}, "notes_on_the_results": {"notes": ["By a learned potential, MoS2 would distort in this structure and gain 77 meV per atom. Its energy and volume leave that out, while the alloy's cell was free to distort, so the mixing energy may be too low, and the departure from Vegard's law may be the distortion's.", "Among measured and predicted phases the hull is of ZrS2 (P-3m1) and MoS2 (P6_3/mmc), and lies 42 meV per atom below the end members in this structure, from which the mixing energy is taken.", "Neither end member was found to have moments, and the cell was started with parallel spins on Mo. Another cell, which was started without spin, gave a mixing energy of 36.0 meV per atom, at x = 0.143. No other start was tried, so a lower state may exist.", "Two Mo atoms in the cell lie only 2.89 Å apart, against 3.52 for the nearest two of Zr, so its values may be those of bonded pairs.", "The structure is the supercell's average, in ZrS2's symmetry, and the atoms lie up to 0.38 Å from its sites. A learned potential took the relaxation's first steps, and DFT finished it."]}, "run_times": {"this_property": ["r²SCAN+rVV10 single point, 3 runs (3 atoms, spin-polarised): from 5 s (144 k-points) to 8 s (196 k-points) on 4 vCPUs (AMD EPYC), summing to 21 s.", "r²SCAN+rVV10 relaxation, 2 runs (3 atoms): 8 s (144 k-points, 7 steps) and 9 s (700 k-points, 4 steps) on 4 vCPUs (AMD EPYC).", "r²SCAN+rVV10 single point with band energies, 2 runs (3 atoms, 144 k-points): 6 s (bands at 127 k-points) and 6 s (bands at 41 k-points) on 4 vCPUs (AMD EPYC).", "The learned potential PET-MAD, first guess at the structure, which DFT may not use (3 atoms): 10 s on 4 vCPUs (AMD EPYC).", "r²SCAN+rVV10 relaxation, 4 runs (3 atoms): from 8 s (375 k-points, 7 steps) to 11 s (972 k-points, 8 steps) on 4 vCPUs (AMD EPYC), summing to 39 s.", "r²SCAN+rVV10 relaxation, 3 runs: from 10 s (3 atoms, 4,356 k-points, 7 steps) to 6.7 min (63 atoms, 36 k-points, spin-polarised, 7 steps) on 16 vCPUs, summing to 11 min.", "r²SCAN+rVV10 single point, 6 runs (light settings): from 4 s (3 atoms, 726 k-points) to 9 s (6 atoms, 363 k-points, spin-polarised) on 4 vCPUs (AMD EPYC), summing to 39 s.", "r²SCAN+rVV10 single point, 4 runs: from 7 s (6 atoms, 432 k-points, spin-polarised, light settings) to 8.1 min (63 atoms, 140 k-points, spin-polarised) on 16 vCPUs (AMD EPYC), summing to 12 min.", "r²SCAN+rVV10 single point with band energies (3 atoms, 1,029 k-points, bands at 452 k-points): 10 s on 4 vCPUs (AMD EPYC).", "r²SCAN+rVV10 single point with band energies, 3 runs (63 atoms, 140 k-points, spin-polarised): from 9.3 min (bands at 15 k-points) to 13 min (bands at 97 k-points) on 16 vCPUs (AMD EPYC), summing to 33 min.", "The learned potential PET-OMat, relaxations of the shaken end members, with the choice of their supercell (63 atoms): 54 s on 4 vCPUs (Intel Xeon).", "icet and the learned potential PET-OMat, search for a special quasirandom structure, and its relaxation to start DFT from (63 atoms): 44 s on 4 vCPUs (AMD EPYC).", "r²SCAN+rVV10 relaxation, unconverged, 2 runs (63 atoms, 36 k-points, 6 steps): 3.5 to 3.8 min each on 16 vCPUs (AMD EPYC).", "HSE06 single point with band energies, 3 runs (63 atoms, 4 k-points, spin-polarised): from 4.4 min (bands at 3 k-points) to 7.8 min (bands at 7 k-points) on 32 vCPUs (AMD EPYC), summing to 17 min.", "PBEsol+U single point, 7 runs (63 atoms, 4 k-points, spin-polarised): 22 to 49 s each on 16 vCPUs (AMD EPYC), summing to 3.9 min.", "PBEsol+U search for the lowest filling of the orbitals (63 atoms, 4 k-points, spin-polarised, light settings): 12 min on 16 vCPUs (Intel Xeon).", "Together these used 30 vCPU-hours.", "Its runs, timed or not, include those on its pure end members."]}}